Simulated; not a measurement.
{"formula": "SrSF", "space_group": "Cmce", "property": "point defect", "of": {"defect": "F vacancy"}, "method": {"name": "HSE06 supercell at one k-point, with the atoms held where r²SCAN left them after a search in PBEsol, and corrected for its size", "program": "VASP 6.6.1, with our DFT code for the band gap and the permittivities, and pydefect 0.10.1 for the correction", "known_error": "Seven anion vacancies' levels were 0.5 eV from measured ones on average."}, "notes": ["Charges from +3 to −3 were calculated, in a supercell of 72 atoms whose images lie 12.1 Å apart. There, at one mean-value k-point, away from Γ, VASP relaxed 18 defect structures with PBEsol, and then, with r²SCAN, the best at each charge that the defect held. A relaxation stops, often at its first step in the second functional, once it is predicted to gain under 4 meV more in the first or 8 meV in the second, and that gain is counted. One that runs out of steps may have up to 50 meV left. The size correction (after Kumagai and Oba) uses a static permittivity of 8.3 to 8.6 by axis.", "VASP then ran HSE06 on six of the defect's structures and on the perfect cell, with the atoms held. Those are the states that were stable in r²SCAN or might become so, and the hybrid hasn't tested any other charge. The valence-band top is the perfect cell's highest level, moved by r²SCAN's step from its k-point to the true top, and the gap of 2.7 eV is HSE06's by our DFT code.", "The remaining notes are on the crystal's structure and ground state.", "The gap in r²SCAN is typically 20 to 30% too narrow, by our tests."], "caution": "Some of these results are doubtful; see the notes after them.", "structure": {"cell": {"a": 13.201, "b": 6.047, "c": 6.042}, "sites": [["Sr", "8d", 0.1489, 0, 0], ["S", "8f", 0, 0.1234, 0.3766], ["F", "8e", 0.25, 0.2573, 0.25]], "relaxed_in": "r²SCAN", "starting_structure": "a calculated one from the Alexandria database"}, "values": {"host_band_gap_eV": 2.72, "stable_charges": [1, -1, -2, -3], "transition_levels": [{"charges": "+1/-1", "above_valence_band_eV": 0.58, "below_conduction_band_eV": 2.14}, {"charges": "-1/-2", "above_valence_band_eV": 2.25, "below_conduction_band_eV": 0.47}, {"charges": "-2/-3", "above_valence_band_eV": 2.3, "below_conduction_band_eV": 0.42}]}, "ground_state": {"method": "r²SCAN", "program": "our DFT code", "energy_above_hull_meV_per_atom": 13, "magnetic_order": "none"}, "notes_on_the_results": {"notes": ["As the Fermi level rises through the gap, the defect's charge goes from +1 to −1, then −2, then −3. (+1/−1) lies 0.58 eV above the valence-band top and 2.14 eV below the conduction-band bottom. It takes more than one electron at once (negative U), and there the charge 0 lies 0.43 eV higher by a hydrogen-like estimate. (−1/−2) lies 2.25 eV above the valence-band top and 0.47 eV below the conduction-band bottom. (−2/−3) lies 2.30 eV above the valence-band top and 0.42 eV below the conduction-band bottom.", "Counting from the valence-band top, the study from r²SCAN's energies, in the same gap, has (+1/−1) at 0.44 eV; (−1/−2) at 2.08 eV; (−2/−3) at 2.40 eV.", "At a charge of +1, its 4 nearest Sr (at first 2.49 to 2.55 Å away) move about 0.2 Å outwards, and its 4 nearest F (at first 3.02 Å away) move about 0.15 Å inwards. At a charge of −1, one S atom nearby moves 3.3 Å, into the empty site, and then has 4 Sr at 2.66 to 2.76 Å and 4 F at 3.21 Å. At a charge of −2, with one unpaired electron and 84% of the atoms' spin on three S, one S atom nearby moves 3.3 Å, into the empty site, and then has 4 Sr at 2.70 to 2.74 Å and 4 F at 3.19 to 3.24 Å. At a charge of −3, one S atom nearby moves 3.3 Å, into the empty site, and then has 4 Sr at 2.70 to 2.74 Å and 4 F at 3.18 to 3.24 Å.", "At a charge of −1, −2 and −3 it has in effect become S on F's site beside a vacancy of S. No barrier to that change was calculated, so a plain vacancy may persist, with other levels. Only the nearest neighbours are listed, so longer bonds may be left out.", "The charge −2 is stable by only 0.02 eV, which is within this method's error, so it may not be stable at all. In the study in r²SCAN, the last electron at a charge of −2 and −3 is bound hardly more deeply, if at all, than one that traps itself in the perfect crystal, which gains 1.19 eV with its self-interaction avoided. So it may belong or pass to the host, and those charges may not be stable. HSE06 often makes so wide a gap too narrow, by a few tenths of an eV or, in the widest, by over 2 eV, so levels may lie further from one edge or both than is given, and one just inside the true gap may be missed."]}, "run_times": {"this_property": ["Our DFT code, r²SCAN single point (12 atoms, 36 k-points): 10 s on 4 vCPUs (Intel Xeon Platinum 8259CL).", "Our DFT code, HSE06 single point with band energies (12 atoms, 36 k-points, bands at 3 k-points): 50 s on 16 vCPUs (AMD EPYC).", "Our DFT code, r²SCAN single point with band energies (12 atoms, 90 k-points, bands at 4 k-points): 10 s on 4 vCPUs (AMD EPYC).", "Our DFT code, r²SCAN DFPT Γ-point phonons, permittivity and Born charges with their ground state (12 atoms, 64 k-points, further k-points of its own for the field's response): 41 s on 16 vCPUs (AMD EPYC).", "pydefect, finite-size charge corrections, 33 runs: 2 to 4 s each on 4 vCPUs, summing to 89 s.", "Its runs, timed or not, include those on the perfect crystal, and the semilocal search for the defect's structures."]}}